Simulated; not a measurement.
{"property": "adsorption energy", "adsorbate": "ZrCl4", "adsorbate_name": "zirconium tetrachloride", "adsorbate_formula": "Cl4Zr", "surface": "bare Re(0001)", "series": ["Adsorption of the compounds MCl4 on bare Re(0001), changing the central atom M", "Adsorption of ZrCl4 on the close-packed faces of bare metals, changing the metal"], "definition": "The energy of the slab with one adsorbate, less those of the relaxed clean slab and the free adsorbate, so that a negative one means binding. It has no zero-point, thermal or spin–orbit term.", "method": "Plane-wave PAW DFT, with a dipole correction and Gaussian smearing of 0.2 eV, extrapolated to none. r²SCAN+rVV10 relaxed the slabs at a cutoff of 570 eV with a shifted 2×2 mesh, and their energies are single points with a Γ-centred 3×3 mesh. rev-vdW-DF2 and vdW-DF2 each relaxed the lowest structure and its references again, with no search of its own (so a looser form may be lower in it) and with the slab scaled to its own lattice, at 510 eV (570 for vdW-DF2). The free adsorbate is in a box, at Γ with 0.01 eV of smearing. The DFT code's cutoffs are the middle of a smooth edge, and its single points have its search for lower electronic states. The slab's runs have no spin.", "slab": "The slab was cut from the bulk crystal, with 4 atomic layers. The lowest 2 are held at the bulk's places. Its cell has 64 Re, and one adsorbate on one side, which is 0.95 per nm².", "search": "The learned potential PET-MAD with D3 and another learned potential proposed poses from 208 starts and 48 further moves. DFT took a few steps in 10 trials, and went on to relax 4. The search was for the whole molecule, and didn't look for its reactions, whose products may lie much lower. Starts were put in contact, so a barrier may lie between the gas and a structure here.", "known_errors": "Against 16 measured energies of NH₃ and small organic molecules on Cu, Ag, Au and Pt, r²SCAN+rVV10 failed our check. It missed them by 0.22 eV on average (31% of their mean), always binding too strongly, and changes between like cases by 0.22 eV (42%). The other methods' errors in the energies were 11% in rev-vdW-DF2, 34% in vdW-DF2 and 55% in RPBE (4 cases). None of those adsorbates had Cl or Zr. Against the RPA on its own structures, on Cu, Ru, Mo and TiN, r²SCAN+rVV10 bound molecules more strongly by 0.42 eV on average (44%, in 38 cases), and atoms and radicals by 0.45 eV (12%, in 17). rev-vdW-DF2 did so by 21% and 13%. In 70 random cases, two searches that were at least as thorough as this one differed by over 0.05 eV in five (by up to 1.2 eV, or about 50%), and in a sixth only one of them found a minimum with the molecule whole. So a lower structure is missed in a few per cent or more. In 25 cases, 1.3 to 2 times the area moved the energy by 0.02 eV on average (1%), and 0.19 at most. On ten metallic faces two more held layers moved CO's and O's energies by 0.06 eV on average (2%), and by 0.13 at most.", "adsorption_energy_eV": {"r²SCAN+rVV10": -2.87, "rev-vdW-DF2": -2.48, "vdW-DF2": -1.12}, "agreement": "The 3 functionals agree on the sign. They span 1.75 eV, or 61% of r²SCAN+rVV10's value.", "log10_of_the_desorption_rate_per_s": {"about": "Only an estimate, which takes the binding energy for the barrier. Its prefactor of 1e16 per second is assumed, and could be off by two or three powers of ten. Each 0.1 eV of error in the energy is about another, and r²SCAN+rVV10 mostly binds too strongly, so the true rate is probably higher, and may lie outside the range. A reaction may come first.", "150 °C": {"r²SCAN+rVV10": -18, "range_over_the_functionals": [-18, 3]}, "300 °C": {"r²SCAN+rVV10": -9, "range_over_the_functionals": [-9, 6]}}, "in_r²SCAN+rVV10": {"geometry": {"about": "A bond here is a distance within 0.4 Å of the sum of two covalent radii, or 0.3 Å with H.", "binding": "Its Zr is bonded to 4 Re of the surface; 2 of its Cl are each bonded to 1 Re of the surface; 2 of its Cl are each bonded to 2 Re of the surface.", "bonds_to_the_surface": {"adsorbate Zr (which had bonds to 4 Cl) to surface Re": {"ang": [2.69, 2.7, 3.2, 3.31], "bond_index_ICOBI": [0.68, 0.68, 0.21, null]}, "adsorbate Cl (which had bonds to 1 Zr) to surface Re": {"ang": [2.6, 2.6, 2.61, 2.61, 2.86, 2.87], "bond_index_ICOBI": [0.26, 0.26, 0.21, 0.21, 0.12, 0.12]}}, "height_of_its_lowest_Zr_over_the_outermost_Re_ang": 2.3, "its_most_changed_bonds_free_and_adsorbed_ang": {"Zr–Cl": [[2.323, 2.56], [2.324, 2.559], [2.323, 2.503], [2.323, 2.495]]}, "largest_move_in_the_slab_but_for_H_ang": {"Re": 0.12}, "shortest_distance_to_its_periodic_images_ang": 5.89}, "parts_of_the_energy_eV": {"straining_the_slab": 0.29, "straining_the_adsorbate": 2.78, "between_its_periodic_images_without_the_slab": 0.0, "joining_the_two_in_those_shapes": -5.94}, "rVV10's_term_within_the_whole_eV": -0.9, "bader_charges_e": {"net_on_the_adsorbate's_atoms": -0.67, "at_its_closest_bonds_before_and_after": {"adsorbate Zr (which had bonds to 4 Cl)": [2.35, 1.86], "adsorbate Cl (which had bonds to 1 Zr)": [-0.59, -0.65], "surface Re": [-0.08, -0.12]}}, "dipole_of_the_free_adsorbate_debye": 0.01, "work_function_clean_and_covered_eV": [5.11, 4.61], "d_band_centre_of_the_clean_site_from_the_fermi_level_eV": {"Re": -0.39}, "vibrations": {"about": "Harmonic and unscaled. The slab is fixed but for atoms bonded to the adsorbate (unless 6.5 or more times as heavy as their partner), so some modes are partly the slab's. The zero-point change is with all of it fixed. The adsorbed list has only modes with over 12% of their kinetic energy on the adsorbate. Modes against the surface are rough, and those under 100 cm⁻¹ aren't listed.", "free_per_cm": [425, 423, 422, 373, 105, 104, 104], "adsorbed_per_cm": [302, 272, 265, 239, 225, 185, 170, 170, 160, 159, 158, 145, 138, 137, 115, 115, 115, 110, 102], "change_of_zero_point_energy_on_adsorption_eV": 0.01}, "other_relaxed_structures": [{"binding": "Its Zr is bonded to 2 Re of the surface; 3 of its Cl are each bonded to 1 Re of the surface.", "closest_bonds": ["adsorbate Zr (which had bonds to 4 Cl) to surface Re, 2.66 Å", "adsorbate Zr (which had bonds to 4 Cl) to surface Re, 3.08 Å"], "energy_from_the_same_zero_eV": -2.69}], "structure": {"about": "In Å, from the slab's nearest atom, with z along the outward normal.", "cell_ang": [[11.006, 0.0, 0.0], [-5.503, 9.532, 0.0], [0.0, 0.0, 28.0]], "adsorbate": ["Zr 2.02 -1.17 2.19", "Cl -0.11 0.06 2.59", "Cl 4.16 -2.40 2.59", "Cl 3.33 1.03 2.28", "Cl 0.77 -3.40 2.28"], "nearest_atoms_of_the_slab": ["Re 0.00 0.00 0.00", "Re 4.17 -2.41 -0.01", "Re 2.80 0.05 -0.09", "Re 1.35 -2.45 -0.09", "Re 4.16 2.38 -0.11", "Re 0.02 -4.79 -0.11", "Re 1.39 2.40 -0.15", "Re -1.38 -2.40 -0.15", "Re 5.55 -0.02 -0.16", "Re 2.79 -4.80 -0.16", "Re -2.73 -0.01 -0.13", "Re -1.36 2.37 -0.13", "Re 5.53 -4.78 -0.12", "Re 6.91 -2.40 -0.12"]}}, "as_the_other_functionals_relaxed_it": {"rev-vdW-DF2": {"lattice_longer_by_percent": 0.5, "bond_from_its_Zr_to_Re_ang": 2.71}, "vdW-DF2": {"lattice_longer_by_percent": 3.0, "binding": "Its Zr is bonded to 4 Re of the surface; 4 of its Cl are each bonded to 1 Re of the surface.", "bond_from_its_Zr_to_Re_ang": 2.83}}, "orbital_levels_from_the_vacuum_eV": {"about": "An empty level within 1.2 eV of the vacuum is left out.", "r²SCAN+rVV10": {"free_adsorbate": {"highest_filled": -8.67, "lowest_empty": -3.37}}}, "runs_below": "They are those on the slab with its adsorbate, and any that ran out of memory. The references' had like inputs, and are left out with their warnings. The first steps were stopped after six on purpose, which the DFT code can call a failure.", "run_times": ["relaxations with a learned potential, and not DFT (69 atoms): 21 s on one shared H100.", "search for poses with the learned potential PET-MAD-S 1.6.0 and D3 (69 atoms): 873 s on 16 vCPUs (AMD EPYC).", "r²SCAN+rVV10 first steps from several poses in the DFT code, 3 runs (69 atoms): 534 to 805 s each on 8 vCPUs (AMD EPYC, Intel Xeon).", "r²SCAN+rVV10 relaxation, 3 runs (69 atoms): 260 to 489 s each on 8 vCPUs (Intel Xeon).", "r²SCAN+rVV10 forces at displaced structures, for vibrations, in the DFT code (69 atoms): 3,137 s on 8 vCPUs (AMD EPYC).", "run in the DFT code that needed more memory: 891 s on 8 vCPUs (Intel Xeon).", "r²SCAN+rVV10 single point (69 atoms): 671 s on 16 vCPUs (Intel Xeon).", "r²SCAN+rVV10 single point (69 atoms): 668 s on 8 vCPUs (Intel Xeon).", "rev-vdW-DF2 relaxation (69 atoms): 222 s on 8 vCPUs (Intel Xeon).", "rev-vdW-DF2 single point (69 atoms): 84 s on 8 vCPUs (AMD EPYC).", "vdW-DF2 relaxation (69 atoms): 178 s on 8 vCPUs (AMD EPYC).", "vdW-DF2 single point (69 atoms): 77 s on 8 vCPUs (AMD EPYC)."]}